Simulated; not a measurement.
{"formula": "CrRu3P2", "space_group": "Pmc2_1", "property": "electric field gradients and quadrupole couplings", "method": {"name": "r²SCAN", "program": "dft", "known_error": "In our tests on 74 crystals, none a known magnet or with a U, 83 quadrupole couplings lay typically 10% from the measured ones, but small ones can be far off, and in four salts with nearly degenerate d orbitals Fe's Mössbauer splittings were mostly 1.6 to 3 times too large."}, "notes": ["The gradients are for atoms at rest. Vzz is the tensor's principal value of largest size. A coupling is the size of eQVzz/h, for the isotope's tabulated quadrupole moment Q (Stone, IAEA, INDC(NDS)-0833, 2021). A site's number counts its element's sites in the structure's order.", "The gradients are those of the magnetic state, whose order, uneven filling of the orbitals or slight distortion can give a site a gradient or an asymmetry that the structure's symmetry forbids. Where it makes a site's atoms differ, the largest is given. An NQR line leaves out the hyperfine field of that order, which would split it.", "The remaining notes are on the crystal's structure and ground state.", "r²SCAN puts the magnetic metals Cr, Fe and Co too low in energy beside many of their compounds, so one that has been made can seem unstable, most of all where that element is among its competing phases.", "r²SCAN can give a metal moments that are too large, or that the real one lacks, and can choose the wrong order."], "structure": {"cell": {"a": 3.787, "b": 6.828, "c": 6.117}, "sites": [["Cr", "2a", 0, 0.0828, 0], ["Ru", "2a", 0, 0.3178, 0.3862], ["Ru", "2b", 0.5, 0.1855, 0.6808], ["Ru", "2b", 0.5, 0.4066, 0.0608], ["P", "2a", 0, 0.373, 0.7596], ["P", "2b", 0.5, 0.1338, 0.2955]], "relaxed_in": "r²SCAN", "starting_structure": "a calculated one from the Alexandria database"}, "values": {"sites": {"Cr": {"Vzz_1e21_V_per_m2": -1.77, "asymmetry": 0.31, "Vzz_axis": "at 20° to its shortest bond (to P)", "isotope": "53Cr", "quadrupole_coupling_size_MHz": 6.43, "highest_NQR_line_MHz": 3.27}, "Ru1": {"Vzz_1e21_V_per_m2": -0.63, "asymmetry": 0.29, "isotope": "101Ru", "quadrupole_coupling_size_MHz": 7.04, "highest_NQR_line_MHz": 2.08}, "Ru2": {"Vzz_1e21_V_per_m2": -2.03, "asymmetry": 0.07, "isotope": "101Ru", "quadrupole_coupling_size_MHz": 22.6, "highest_NQR_line_MHz": 6.78}, "Ru3": {"Vzz_1e21_V_per_m2": 6.84, "asymmetry": 0.27, "isotope": "101Ru", "quadrupole_coupling_size_MHz": 76.1, "highest_NQR_line_MHz": 22.5}, "P1": {"Vzz_1e21_V_per_m2": -2.92, "asymmetry": 0.24}, "P2": {"Vzz_1e21_V_per_m2": -2.61, "asymmetry": 0.13}}}, "ground_state": {"method": "r²SCAN", "program": "dft", "energy_above_hull_meV_per_atom": 23, "magnetic_order": "antiferromagnetic"}, "notes_on_the_results": {"notes": ["By Löwdin's projections, Cr's d orbitals hold 5.02 electrons, and dxy + dx²−y² − (dxz + dyz)/2 − dz² is +0.02, with z along the axis of Vzz. These counts move charge from anions to cations, so they compare only between sites with like neighbours, and to about 0.03 electron. A positive imbalance makes Vzz more positive, but uneven p orbitals, which aren't counted, often outweigh it.", "At Ru1, Ru2, Ru3, P1 and P2, a coarser mesh of k-points may change the gradient by up to a quarter, or by 0.04 × 10²¹ V/m² where it is small."]}, "run_times": {"this_property": ["r²SCAN single point with electric field gradients, 2 runs (12 atoms, spin-polarised): 82 s (540 k-points) and 2.7 min (1,176 k-points) on 16 vCPUs (AMD EPYC).", "r²SCAN single point (12 atoms, 540 k-points, spin-polarised): 1.9 min on 16 vCPUs (AMD EPYC).", "Together these used 95 vCPU-minutes."]}}